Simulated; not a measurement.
{"formula": "Ag3US4", "space_group": "P2/c", "property": "magnetic ground state among collinear orders", "method": {"name": "r²SCAN", "program": "dft", "known_error": "On compounds of Ce, Yb and the actinides in our tests, it told rightly whether a magnet has a net moment or is an antiferromagnet in 29 of 41, and gave moments to 30 of 43 that have no magnetic order. Its competing phases and elements may have used any of our builds. Put on one zero, their energies agreed within 0.13 meV per atom in nine of ten, but about one magnetic run in fifty ended in another state."}, "notes": ["The moments are spins alone, and a site's is that within a sphere whose radius is about 0.4 of its atom's shortest bond.", "A label such as S1 counts that element's sites, in the structure's order.", "The values with spin–orbit coupling rest on a further run, with no atom moved and the spins started along c. All the others leave it out. A small change in an actinide's spin doesn't show that the coupling matters little.", "A partly filled 5f shell has several states in r²SCAN, and a calculation can end in one that is up to 0.1 eV per atom above the lowest, with another gap and another ranking of the magnetic orders.", "The moments on uranium are the spins alone, without the orbital moment, which opposes the spin and is usually as large or larger. The real moments on uranium, and their order, may be quite different, or they may vanish.", "r²SCAN puts the filled 5f levels of uranium too high and the empty ones too low, so the real gap may be much wider than r²SCAN's."], "caution": "Some of these results are doubtful; see the notes after them.", "structure": {"cell": {"a": 6.588, "b": 7.761, "c": 6.796, "beta": 110.19}, "sites": [["Ag", "2e", 0, 0.1348, 0.25], ["Ag", "2e", 0, 0.6375, 0.25], ["Ag", "2f", 0.5, 0.3769, 0.25], ["U", "2f", 0.5, 0.8494, 0.25], ["S", "4g", 0.2425, 0.3753, 0.5118], ["S", "4g", 0.2697, 0.1093, 0.0003]], "relaxed_in": "r²SCAN", "starting_structure": "a guess, made by putting other elements into another crystal's structure, and relaxing or resizing it with learned potentials"}, "values": {"magnetic_order": "antiferromagnetic", "kind_of_order_is_decided_in_this_method": true, "net_moment_μB_per_formula_unit": 0.0, "site_moments_μB": {"U": [1.27, -1.27], "S1": [0.05, -0.05]}, "with_spin_orbit": {"sizes_of_spin_moments_μB": {"U": 1.15}}, "without_it_on_the_same_k_points": {"sizes_of_spin_moments_μB": {"U": 1.27}}, "list_of_orders": [{"order": "the ground state's order (spins opposed in all of the U–U pairs at 4.12 Å, all at 6.40 Å and all at 6.59 Å)", "energy_meV_per_magnetic_atom": -5.7}, {"order": "spins opposed in all of the U–U pairs at 4.12 Å, none at 6.40 Å and all at 6.59 Å", "energy_meV_per_magnetic_atom": -5.5}, {"order": "spins opposed in all of the U–U pairs at 4.12 Å, none at 6.40 Å and none at 6.59 Å", "energy_meV_per_magnetic_atom": -4.5}, {"order": "spins opposed in all of the U–U pairs at 4.12 Å, all at 6.40 Å and none at 6.59 Å", "energy_meV_per_magnetic_atom": -4.4}, {"order": "parallel spins", "energy_meV_per_magnetic_atom": 0}]}, "ground_state": {"method": "r²SCAN", "program": "dft", "energy_above_hull_meV_per_atom": 0}, "notes_on_the_results": {"notes": ["By their coarse meshes of k-points, the list's energies can be several meV off.", "Spins are opposed in all of the U–U pairs at 4.12 Å. The spins form alternating (1 0 −2) layers, 3.3 Å apart.", "This is the lowest state found from 11 collinear starts. The list's distances and energies, per U, are from rougher runs with fewer k-points, on the structure relaxed from parallel spins. With the two compared states relaxed and with the full k-points, this state lies 6.6 meV per U below parallel spins. The list leaves out further states, from −2.9 up.", "The ground state's band edges weren't searched for again with spin–orbit coupling, so its gap with that may be too wide."]}}